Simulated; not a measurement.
{"formula": "CuNi(CN)4", "space_group": "Cmcm", "property": "one free layer's structure and bands, and the energy to peel it off the crystal", "method": {"name": "r²SCAN+rVV10, with HSE06 for the gap that is marked so", "program": "dft", "known_error": "Layers with moments or a Hubbard U are all but untested against measurement, and in our tests of r²SCAN+rVV10 on others its exfoliation energies lay within the wide scatter of measurements for three crystals and 35% under the one measurement for a fourth, the gaps of 11 monolayers were on average a fifth narrower than tunnelling spectra give on a substrate (which itself narrows them), and the ionisation energies of three dichalcogenides were within 0.15 eV of the usual values on a substrate, so that with the narrow gaps their affinities came out 0.4 to 0.6 eV too large, while wide-gap BN's ionisation energy was 1.5 eV too small. Those tests were all without HSE06."}, "notes": ["The gap is called direct or indirect in the zone of the layer's magnetic cell.", "X lies along the layer's a, and Y along its b.", "The layer's values leave out spin–orbit coupling.", "The free layer keeps the order of spins that it has within the crystal, and no other was tried.", "The layer was relaxed with about 14 Å of vacuum between its images, keeping its symmetry, and wasn't tested for distortions or unstable vibrations. Its cell is converged to about 0.3% by its stress, with any steps made between relaxations in fixed cells.", "The space group and the ground state are the bulk crystal's, as are the sizes of the errors in the later notes, though their warnings about the method hold for the layer too.", "The remaining notes are on the crystal's structure and ground state.", "Without a U, the gap in r²SCAN+rVV10 of a compound with moments on an open d shell can be several times too narrow.", "r²SCAN+rVV10 can choose the wrong magnetic order, or give one to a crystal that really has none."], "caution": "Some of these results are doubtful; see the notes after them.", "structure": {"free_layer": {"layer_group_in_its_standard_setting": "p4/mmm", "cell": {"a": 6.943, "b": 13.879, "gamma": 90.0}, "columns": ["element", "x", "y", "height_Å", "moment_within_its_sphere_μB"], "atoms": [["Cu", 0.0, 0.0, 0.0, -0.7], ["Cu", 0.0, 0.5, 0.0, 0.7], ["Ni", 0.5, 0.25, 0.0, 0.0], ["Ni", 0.5, 0.75, 0.0, 0.0], ["C", 0.3138, 0.1569, 0.0, 0.0], ["C", 0.3138, 0.3431, 0.0, 0.0], ["C", 0.3138, 0.6569, 0.0, 0.0], ["C", 0.3138, 0.8431, 0.0, 0.0], ["C", 0.6862, 0.1569, 0.0, 0.0], ["C", 0.6862, 0.3431, 0.0, 0.0], ["C", 0.6862, 0.6569, 0.0, 0.0], ["C", 0.6862, 0.8431, 0.0, 0.0], ["N", 0.1959, 0.098, 0.0, -0.04], ["N", 0.1959, 0.402, 0.0, 0.04], ["N", 0.1959, 0.598, 0.0, 0.04], ["N", 0.1959, 0.902, 0.0, -0.04], ["N", 0.8041, 0.098, 0.0, -0.04], ["N", 0.8041, 0.402, 0.0, 0.04], ["N", 0.8041, 0.598, 0.0, 0.04], ["N", 0.8041, 0.902, 0.0, -0.04]], "relaxed_in": "r²SCAN+rVV10"}, "bulk_crystal": {"cell": {"a": 9.813, "b": 9.863, "c": 5.981}, "sites": [["Cu", "4c", 0, 0.1126, 0.25], ["Ni", "4c", 0, 0.612, 0.25], ["C", "4c", 0, 0.4266, 0.25], ["C", "4c", 0, 0.7977, 0.25], ["C", "8g", 0.1867, 0.6124, 0.25], ["N", "4c", 0, 0.3091, 0.25], ["N", "4c", 0, 0.9154, 0.25], ["N", "8g", 0.1954, 0.1127, 0.25]], "relaxed_in": "r²SCAN+rVV10", "starting_structure": "a calculated one from the Materials Cloud three-dimensional crystals database, as copied in the data set Massive Atomic Diversity"}}, "values": {"exfoliation_energy_meV_per_Å2": 14.5, "exfoliation_energy_meV_per_atom": 70, "layer_band_gap_eV": 1.64, "layer_gap_is_direct": null, "layer_least_direct_gap_eV": 1.68, "layer_least_direct_gap_at": "Y", "layer_band_gap_hse06_eV": 4.37, "layer_ionisation_energy_eV": 6.52, "layer_electron_affinity_eV": 4.88, "layer_magnetic_order": "antiferromagnetic", "layer_thickness_between_outermost_nuclei_Å": 0.0, "layer_strain_when_freed_percent": {"least": -0.5, "greatest": 0.0}, "layer_spacing_in_the_crystal_Å": 2.99, "shortest_contact_between_layers_Å": 3.0}, "ground_state": {"method": "r²SCAN+rVV10", "program": "dft", "energy_above_hull_meV_per_atom": 406, "magnetic_order": "antiferromagnetic"}, "notes_on_the_results": {"notes": ["The layer's gap comes out indirect, with its valence top at S and its conduction bottom at Y, but by under 0.1 eV, too little for the method to settle.", "In HSE06, by the DFT code, at the same positions and without spin–orbit coupling, the layer's gap is 4.37 eV. The crystal's gap in HSE06 is 3.83 eV.", "The cell given is the layer's magnetic one, with 2 times the area of its chemical cell.", "The shortest contact between the crystal's layers is Cu–N, which may be partly a chemical bond, unlike those in the van der Waals crystals of our tests."]}, "run_times": {"this_property": ["r²SCAN+rVV10 single point, 10 runs (spin-polarised): from 19 s (20 atoms, 8 k-points, cell with vacuum) to 37 s (40 atoms, 40 k-points) on 16 vCPUs (AMD EPYC), summing to 5.4 min.", "r²SCAN+rVV10 relaxation in a fixed cell, 5 runs (20 atoms, 8 k-points, spin-polarised, cell with vacuum): from 23 s (5 steps) to 34 s (6 steps) on 16 vCPUs (AMD EPYC), summing to 2.3 min.", "r²SCAN+rVV10 single point with band energies, 3 runs (20 atoms, 8 k-points, spin-polarised, cell with vacuum): from 25 s (bands at 12 k-points) to 60 s (bands at 64 k-points) on 16 vCPUs (AMD EPYC), summing to 2.2 min.", "HSE06 single point with band energies, 2 runs (bands at 2 k-points, spin-polarised): 54 s (20 atoms, 4 k-points, cell with vacuum) and 2.3 min (40 atoms, 18 k-points) on 32 vCPUs (AMD EPYC).", "Together these used 4.3 vCPU-hours."]}}